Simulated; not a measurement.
{"formula": "K2TeI4Cl2", "space_group": "C2/m", "property": "spin–orbit splittings at the band edges", "method": {"name": "r²SCAN with spin–orbit coupling", "program": "dft", "known_error": "In our tests on 11 semiconductors with no atom heavier than tellurium, r²SCAN's split-off energies were typically 5% under the measured ones (in Carrier and Wei, arXiv:cond-mat/0403409), while its gaps are usually too narrow, and its spin splittings have had only one test against measurement (Sakano et al., arXiv:1205.3005)."}, "notes": ["The bands, and so the gap, were made self-consistent with spin–orbit coupling, with no atom moved.", "The crystal has an inversion, which with time reversal keeps every level twofold, so no band's spins are split.", "Coordinates of k are in the reciprocal axes of the conventional cell.", "The remaining notes are on the crystal's structure and ground state.", "The gap of a halide in r²SCAN+rVV10 is typically 25 to 35% too narrow, by our tests.", "With spin–orbit coupling a gap in r²SCAN+rVV10 is usually too narrow, so it needn't be nearer the real one than the gap without."], "structure": {"cell": {"a": 13.03, "b": 8.097, "c": 8.088, "beta": 128.96}, "sites": [["K", "4i", 0.2504, 0, 0.7921], ["Te", "2a", 0, 0, 0], ["I", "8j", 0.0388, 0.2556, 0.2923], ["Cl", "4i", 0.2461, 0, 0.1802]], "relaxed_in": "r²SCAN+rVV10", "starting_structure": "a calculated one, made by putting other elements into a structure from the Materials Project or the Crystallography Open Database and relaxing it with the learned potential PET-OMat"}, "values": {"r²SCAN_gap_without_the_coupling_eV": 1.69, "r²SCAN_gap_with_the_coupling_eV": 1.58, "valence_top_at": "zone-boundary point k = (0.5, 0.5, −0.5)", "conduction_bottom_at": "zone-boundary point k = (1, 0, −0.5)", "valence_spin_splitting_meV": 0, "valence_spin_splitting_coefficient_α_eV_Å": 0, "conduction_spin_splitting_meV": 0, "conduction_spin_splitting_coefficient_α_eV_Å": 0}, "ground_state": {"method": "r²SCAN+rVV10", "program": "dft", "energy_above_hull_meV_per_atom": 33, "magnetic_order": "none"}, "notes_on_the_results": {"notes": ["Without the coupling, neither edge is a threefold level that lies clear of the other bands, so no split-off energy is given."]}, "run_times": {"this_property": ["r²SCAN single point, 2 runs (9 atoms): 9 s (3×3×3 k-mesh) and 28 s (5×5×5 k-mesh) on 4 vCPUs (Intel Xeon).", "r²SCAN single point with band energies, 3 runs (9 atoms, 3×3×3 k-mesh): from 17 s (bands at 15 k-points) to 35 s (bands at 69 k-points) on 4 vCPUs (Intel Xeon), summing to 71 s.", "r²SCAN+SOC single point with band energies (9 atoms, 3×3×3 k-mesh, with a search for the band edges over many further k-points): 36 s on 16 vCPUs (Intel Xeon).", "Together these used 17 vCPU-minutes."]}}